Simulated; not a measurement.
{"formula": "BaCaS2", "space_group": "P4/nmm", "property": "electric field gradients and quadrupole couplings", "method": {"name": "r²SCAN+rVV10", "program": "dft", "known_error": "In our tests on 74 crystals, 83 quadrupole couplings of various elements lay typically 10% from the measured ones, and within 25% four times in five, though small ones can be far off."}, "notes": ["The gradients are for atoms at rest. Vzz is the tensor's principal value of largest size. A coupling is the size of eQVzz/h, for the isotope's tabulated quadrupole moment Q (Stone, IAEA, INDC(NDS)-0833, 2021). A site's number counts its element's sites in the structure's order.", "The remaining notes are on the crystal's structure and ground state.", "The gap in r²SCAN+rVV10 is typically 20 to 30% too narrow, by our tests."], "structure": {"origin_choice": 2, "cell": {"a": 4.329, "c": 12.019}, "sites": [["Ba", "2c", 0.25, 0.25, 0.1326], ["Ca", "2c", 0.25, 0.25, 0.6167], ["S", "2c", 0.25, 0.25, 0.3873], ["S", "2c", 0.25, 0.25, 0.8584]], "relaxed_in": "r²SCAN+rVV10", "starting_structure": "a calculated one from the Open Quantum Materials Database"}, "values": {"sites": {"Ba": {"Vzz_1e21_V_per_m2": 5.67, "asymmetry": 0.0, "isotope": "137Ba", "quadrupole_coupling_size_MHz": 32.3, "highest_NQR_line_MHz": 16.2}, "Ca": {"Vzz_1e21_V_per_m2": -2.68, "asymmetry": 0.0, "isotope": "43Ca", "quadrupole_coupling_size_MHz": 2.64, "highest_NQR_line_MHz": 0.567}, "S1": {"Vzz_1e21_V_per_m2": -3.36, "asymmetry": 0.0, "Vzz_axis": "along c (along its bonds to Ba and Ca)", "isotope": "33S", "quadrupole_coupling_size_MHz": 5.63, "highest_NQR_line_MHz": 2.82}, "S2": {"Vzz_1e21_V_per_m2": 2.85, "asymmetry": 0.0, "Vzz_axis": "along c (towards a neighbouring Ca)", "isotope": "33S", "quadrupole_coupling_size_MHz": 4.78, "highest_NQR_line_MHz": 2.39}}}, "ground_state": {"method": "r²SCAN+rVV10", "program": "dft", "energy_above_hull_meV_per_atom": 90, "magnetic_order": "none"}, "notes_on_the_results": {"notes": ["By Löwdin's projections, S1's p orbital along the axis of Vzz holds 1.66 electrons, and the two across it 1.65 each on average; S2's p orbital along the axis of Vzz holds 1.61 electrons, and the two across it 1.62 each on average. These counts move charge from anions to cations, so they compare only between sites with like neighbours, and to about 0.03 electron. In our tests an imbalance of under 0.2 electron followed the gradient poorly."]}, "run_times": {"this_property": ["r²SCAN+rVV10 single point with electric field gradients (8 atoms, 243 k-points): 7 s on 4 vCPUs (AMD EPYC).", "r²SCAN+rVV10 single point (8 atoms, 243 k-points): 11 s on 4 vCPUs (AMD EPYC).", "Together these used 72 vCPU-seconds."]}}